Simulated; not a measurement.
{"formula": "Mg3Bi2", "space_group": "P-3m1", "property": "point defect", "of": {"defect": "O on Bi's site"}, "method": {"name": "DD-RSH-CAM supercell at one k-point, with the atoms held where r²SCAN+rVV10 left them after a search in PBEsol, and corrected for its size", "program": "VASP 6.6.1, with our DFT code for the band gap and the permittivities, and pydefect 0.10.1 for the correction", "known_error": "Seventeen donors' levels were 0.19 eV from measured ones on average, but the six deeper than 0.1 eV were 0.4 off and the worst 1.7."}, "notes": ["Those differ slightly, which adds to the error of any difference between the runs, and can by itself fail a check.", "Charges from +1 to −1 were calculated, in a supercell of 50 atoms whose images lie 10.9 Å apart. There, at one mean-value k-point, away from Γ, VASP relaxed eleven defect structures with PBEsol, and then, with r²SCAN+rVV10, the best at each charge that the defect held. A relaxation stops, often at its first step in the second functional, once it is predicted to gain under 4 meV more in the first or 8 meV in the second, and that gain is counted. One that runs out of steps may have up to 50 meV left. The size correction (after Kumagai and Oba) uses a static permittivity of 27 to 31 by axis, from our DFT code's perturbation theory with r²SCAN. That functional gives this crystal a direct gap of only 0.47 eV, so the permittivity is a rough one, from a coarse k-mesh that avoids the points of high symmetry.", "VASP then ran DD-RSH-CAM on two of the defect's structures and on the perfect cell, with the atoms held. Those are the states that were stable in r²SCAN or might become so, and the hybrid hasn't tested any other charge. The valence-band top is the perfect cell's highest level, moved by r²SCAN's step from its k-point to the true top, and the gap of 0.2 eV is DD-RSH-CAM's by our DFT code. Spin–orbit coupling is left out, and may narrow that gap by up to about 1 eV. DD-RSH-CAM's share of exact exchange falls from 100% at short range to 7% at long range, which is the inverse of the crystal's electronic permittivity, and is half way between at 0.4 Å.", "Only the nearest neighbours are listed, so longer bonds may be left out.", "A shallow level's depth isn't the hybrid's own, since the model takes its mass and permittivity from the study in r²SCAN.", "The remaining notes are on the crystal's structure and ground state.", "Without spin–orbit coupling, the gap in r²SCAN+rVV10 of a compound of Pb, Bi or Po can be far wider than the real one, as it is in PbTe and Bi₂Te₃.", "With spin–orbit coupling a gap in r²SCAN+rVV10 is usually too narrow, so it needn't be nearer the real one than the gap without."], "caution": "Some of these results are doubtful; see the notes after them.", "structure": {"cell": {"a": 4.647, "c": 7.373}, "sites": [["Mg", "1a", 0, 0, 0], ["Mg", "2d", "1/3", "2/3", 0.3711], ["Bi", "2d", "1/3", "2/3", 0.7773]], "relaxed_in": "r²SCAN+rVV10", "starting_structure": "a calculated one from the Materials Project"}, "values": {"host_band_gap_eV": 0.18, "stable_charges": [1, 0], "transition_levels": [{"charges": "+1/0", "above_valence_band_eV": 0.18, "below_conduction_band_eV": 0.0, "kind": "shallow donor"}]}, "ground_state": {"method": "r²SCAN+rVV10", "program": "our DFT code", "energy_above_hull_meV_per_atom": 0, "magnetic_order": "none"}, "notes_on_the_results": {"notes": ["As the Fermi level rises through the gap, the defect's charge goes from +1 to 0. (+1/0) is shallow: no deeper state of its electron was found, and a hydrogen-like model with a calculated band mass of 0.18 free-electron masses binds it by under 0.01 eV. No negative state was found to be stable in the gap.", "Counting from the valence-band top, the study from r²SCAN+rVV10's energies, in HSE06's gap of 0.2 eV, has (+1/0) shallow, under 0.01 eV from the conduction-band bottom by a hydrogen-like model.", "At a charge of +1, it has 4 Mg at 2.04 Å, where Bi had 7 Mg at 2.90 to 3.15 Å (of which 3 Mg are now 4.41 to 4.52 Å away), and lies 1.4 Å off the site.", "In DD-RSH-CAM some of the charge is in a band at a charge of 0, so that state is left out.", "At a charge of +1 at least one starting structure didn't settle, or rearranged the whole cell, and is left out.", "These further numbers aren't settled. A state at a charge of 0 isn't counted, since some of the charge is in a band. If it is counted, then by DD-RSH-CAM's own states, at +1 and 0, (+1/0) lies 0.11 eV inside the conduction band. The energy of so spread an electron depends on the cell. At its one k-point, the perfect crystal's lowest empty level lies 0.23 eV above the conduction-band bottom, and the electron gains up to 0.12 eV by exchange with itself.", "The remaining notes are on the crystal's structure and ground state.", "Spin–orbit coupling takes the ground state's density of states at the Fermi level from 0.00 to 0.03 per eV per atom."]}, "run_times": {"this_property": ["Our DFT code, r²SCAN DFPT permittivity and Born charges with their ground state (5 atoms, 320 k-points, further k-points of its own for the field's response): 42 s on 16 vCPUs (AMD EPYC).", "Our DFT code, RPA@r²SCAN dielectric matrix at one q-point with its ground state (5 atoms, 9 k-points, 1,238 empty bands, 150 eV screening cutoff): 15 s on 16 vCPUs (Intel Xeon).", "Our DFT code, DD-RSH-CAM single point (5 atoms, 144 k-points): 26 s on 16 vCPUs (Intel Xeon).", "Our DFT code, DD-RSH-CAM's screened stand-in single point with band energies, 2 runs (5 atoms, 144 k-points): 35 s (bands at 2 k-points) and 94 s (bands at 4 k-points) on 16 vCPUs (Intel Xeon).", "Our DFT code, r²SCAN single point, 2 runs (5 atoms): 4 s (75 k-points) and 11 s (320 k-points) on 4 vCPUs (Intel Xeon).", "Our DFT code, r²SCAN single point with band energies, 4 runs (5 atoms, 240 k-points): from 4 s (bands at 4 k-points) to 10 s (bands at 118 k-points) on 4 vCPUs, summing to 24 s.", "Our DFT code, HSE06 single point with band energies, 4 runs (5 atoms, 144 k-points): from 16 s (bands at 2 k-points) to 49 s (bands at 4 k-points) on 16 vCPUs, summing to 2.3 min.", "Our DFT code, r²SCAN single point with band energies (5 atoms, 196 k-points, bands at 4 k-points): 6 s on 4 vCPUs (Intel Xeon).", "Our DFT code, r²SCAN DFPT permittivity and Born charges with their ground state (5 atoms, 75 k-points): 2.3 min on 4 vCPUs (Intel Xeon).", "Our DFT code, r²SCAN DFPT Γ-point phonons with their ground state (5 atoms, 75 k-points): 4.1 min on 4 vCPUs (Intel Xeon).", "pydefect, finite-size charge corrections, 11 runs: 2 to 4 s each on 4 vCPUs, summing to 28 s.", "Its runs, timed or not, include those on the perfect crystal, and the semilocal search for the defect's structures."]}}